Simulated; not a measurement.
{"formula": "Pb2ZrTiO6", "space_group": "I4mm", "property": "a calculation that gave no result", "of": {"calculation": "a search for hops in a learned potential", "settings": {"ion": "O", "by": "interstitial"}}, "method": {"name": "a search for hops in a learned potential, for the crystal as relaxed in r²SCAN", "program": "UPET 0.3.1, and the DFT code"}, "notes": ["The remaining notes are on the crystal's structure and ground state.", "The gap in r²SCAN is typically 20 to 30% too narrow, by our tests."], "caution": "Some of these results are doubtful; see the notes after them.", "structure": {"cell": {"a": 5.679, "c": 8.428}, "sites": [["Pb", "4b", 0, 0.5, 0], ["Zr", "2a", 0, 0, 0.2235], ["Ti", "2a", 0, 0, 0.7208], ["O", "2a", 0, 0, 0.4527], ["O", "2a", 0, 0, 0.9351], ["O", "8c", 0.2427, 0.2427, 0.6829]], "relaxed_in": "r²SCAN", "starting_structure": "an ordered model of a disordered alloy, made by putting other elements into a structure from the Materials Project or the Crystallography Open Database and relaxing it with the learned potential PET-OMat"}, "ground_state": {"method": "r²SCAN", "program": "dft", "energy_above_hull_meV_per_atom": 31, "magnetic_order": "none"}, "notes_on_the_results": {"notes": ["No barrier is given for interstitial O, since the search in the learned potential failed to reach the saddle of a hop that may decide the barrier, and a second search, in PET-OMat, gave no sound path either. So DFT had no sound path to calculate. The search ran in the learned potential PET-MAD, in a supercell of 80 atoms that repeats every 11.4 Å, with the crystal's lattice held. The interstitial and its saddles were then relaxed again in a cell of 320 atoms (16.1 Å), whose energies are given. The potential has no notion of charge. In PET-MAD the perfect supercell is slightly unstable: relaxed from small random shifts, its atoms end up to 0.19 Å from their sites, and its energy falls by 0.7 meV per atom, or 0.05 eV in all. The hops are those of the distorted supercell, with one of each kind standing for the rest. The interstitial can rest in several forms. Form A is at (0.13, 0.13, 0.41), with 1 Zr at 2.04 Å and 1 O at 1.46 Å. Form B, which is 0.03 eV higher, is at (0.11, 0.11, 0.89), with 1 Ti at 1.92 Å and 1 O at 1.45 Å. Form C, which is 0.10 eV higher, is at (0.18, 0.36, 0.21), with 1 Ti at 2.07 Å and 1 O at 1.46 Å. Form D, which is 0.15 eV higher, is at (0.26, 0.26, 0.30), with 1 Ti at 2.08 Å, 1 Zr at 2.20 Å and 1 O at 1.47 Å. Energies are counted from the interstitial's lowest form. The interstitial's lowest hops are one from form A to form A, in which 2 atoms move together, by 1.14 and 1.14 Å, with its saddle at 0.06 eV; one from form C to form D, in which 2 atoms move together, by 0.99 and 0.77 Å, at 0.63 eV; one from form C to form C, in which 2 atoms move together, by 3.30 and 0.77 Å, at 0.73 eV in the smaller cell; one from form C to form D, in which 2 atoms move together, by 3.09 and 0.77 Å, at 1.19 eV in the smaller cell; one from form C to form C, in which 2 atoms move together, by 2.54 and 0.77 Å, at 1.22 eV in the smaller cell. A saddle that is given only for the smaller cell couldn't be followed into the larger. Of 40 candidate hops, 5 were followed to a saddle. As the potential relaxes them, without DFT, the hops that it followed to a saddle cross the crystal along ⟨110⟩ at 0.73 eV, which is at best an upper limit. That figure doesn't count as a value. Halfway along, and roughly relaxed by the potential in the smaller cell, one hop whose saddle wasn't reached lies at 0.28 eV. The search broke down there, so that is no result. Its band had its highest image at 31.00 eV when given up, which is no result either. The search was then repeated with PET-OMat as the potential. As the potential relaxes them, without DFT, the hops that it followed to a saddle cross the crystal in the ab plane at 0.33 eV, which fails a check and may be far off. That figure doesn't count as a value. Halfway along, and roughly relaxed by the potential in the smaller cell, 2 hops whose saddles weren't reached lie at 0.18 eV and 0.21 eV. The search broke down there, so that is no result. Their bands had their highest images at 20.75 eV and 1.17 eV when given up, which is no result either. Every barrier, place, length and energy here, but the perfect crystal's, comes from structures that the learned potential relaxed and DFT didn't. Fixed settings of the search for hops, unless a run says otherwise: BFGS relaxes the defect's forms to 0.015 eV/Å or for 150 steps, whichever comes first. A band starts with 5 to 9 images between its ends, and has springs of 1 eV/Å² and the improved tangent. FIRE moves it to 0.3 eV/Å or for 25 steps, and then, with its top image climbing and looser limits for the others, to 0.04 eV/Å or for 80 steps. A band that passes a resting place is split there. A top image that hasn't settled is then moved on its own, by BFGS. A hop is given up if its ends relax to other places, if over 0.12 eV/Å is left on its top image, or if an atom jumps over 2.2 Å between images. In a larger cell BFGS relaxes each form and saddle to 0.01 eV/Å or for 110 steps, with a saddle kept from moving along its band. Any band still running 120 minutes into the search is stopped, and so is any relaxation at 180 minutes. Within one search, any second potential only recalculates the energies, with no atom moved, and its figures aren't given here.", "In hindsight, the atoms don't move in step in the hop whose moves are 3.09 and 0.77 Å, though they're said to move together. At the top of its path, at least one of them has under a third of the fastest one's pace, for the length of its move.", "The remaining notes are on the crystal's structure and ground state.", "Another structure of this formula, one from the Materials Project in space group P4mm, lies 10 meV per atom below the crystal."]}, "run_times": {"this_calculation": ["The learned potential PET-MAD, relaxations and nudged elastic bands for an interstitial's hops (81 atoms, at least 5 paths, minima and saddles relaxed again with 321 atoms): 79 min on 16 vCPUs (Intel Xeon).", "The learned potential PET-OMat, relaxations and nudged elastic bands for an interstitial's hops (81 atoms, at least 19 paths, minima and saddles relaxed again with 321 atoms): 54 min on 16 vCPUs (Intel Xeon).", "Together these used 35 vCPU-hours."]}}